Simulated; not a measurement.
{"formula": "Au8Al2Si", "space_group": "Immm", "property": "electric field gradients and quadrupole couplings", "method": {"name": "r²SCAN", "program": "dft", "known_error": "These runs use's own PAW data, which differ from the ground state's."}, "notes": ["The gradients are for atoms at rest. Vzz is the tensor's principal value of largest size. A coupling is the size of eQVzz/h, for the isotope's tabulated quadrupole moment Q (Stone, IAEA, INDC(NDS)-0833, 2021). A site's number counts its element's sites in the structure's order.", "Spin–orbit coupling is left out, which can move the gradients at and beside Au. In our tests it moved some heavy elements' by next to nothing, and Bi's in Bi₂Se₃ by over half."], "caution": "Some of these results are doubtful; see the notes after them.", "values": {"sites": {"Au1": {"Vzz_1e21_V_per_m2": 11.8, "asymmetry": 0.43, "Vzz_axis": "along b (towards a neighbouring Au)", "isotope": "197Au", "quadrupole_coupling_size_MHz": 156, "highest_NQR_line_MHz": 80.6}, "Au2": {"Vzz_1e21_V_per_m2": -1.34, "asymmetry": 0.38, "Vzz_axis": "along a", "isotope": "197Au", "quadrupole_coupling_size_MHz": 17.7, "highest_NQR_line_MHz": 9.07}, "Au3": {"Vzz_1e21_V_per_m2": 9.7, "asymmetry": 0.24, "Vzz_axis": "at 88° to its shortest bond (to Si)", "isotope": "197Au", "quadrupole_coupling_size_MHz": 128, "highest_NQR_line_MHz": 64.8}, "Al": {"Vzz_1e21_V_per_m2": -1.92, "asymmetry": 0.06, "isotope": "27Al", "quadrupole_coupling_size_MHz": 6.82, "highest_NQR_line_MHz": 2.04}, "Si": {"Vzz_1e21_V_per_m2": 2.85, "asymmetry": 0.57}}}, "structure": {"cell": {"a": 4.307, "b": 6.354, "c": 13.858}, "sites": [["Au", "4g", 0, 0.2646, 0], ["Au", "4i", 0, 0, 0.199], ["Au", "8l", 0, 0.2392, 0.3663], ["Al", "4j", 0.5, 0, 0.3277], ["Si", "2b", 0, 0.5, 0.5]], "relaxed_in": "r²SCAN", "starting_structure": "a calculated one from the Alexandria database"}, "ground_state": {"method": "r²SCAN", "program": "dft", "energy_above_hull_meV_per_atom": 67, "magnetic_order": "none"}, "notes_on_the_results": {"notes": ["At Au1, a coarser mesh of k-points changes the gradient by 6%.", "At Au2, a coarser mesh of k-points changes the gradient by 7%.", "By Löwdin's projections in the DFT code, Au1's d orbitals hold 9.67 electrons, and dxy + dx²−y² − (dxz + dyz)/2 − dz² is −0.03, with z along the axis of Vzz; Au2's d orbitals hold 9.70 electrons, and dxy + dx²−y² − (dxz + dyz)/2 − dz² is +0.02, with z along the axis of Vzz; Au3's d orbitals hold 9.65 electrons, and dxy + dx²−y² − (dxz + dyz)/2 − dz² is −0.09, with z along the axis of Vzz. These counts move charge from anions to cations, so they compare only between sites with like neighbours, and to about 0.03 electron. A positive imbalance makes Vzz more positive, but uneven p orbitals, which aren't counted, often outweigh it.", "The gradient at Au1, Au2 and Au3 is less sure than the known error says. Those of linear gold(I) were 11 to 38% too small, and those of square-planar gold(III) up to 1.9 mm/s off, most of all where the measured one is near zero.", "At Al and Si, a coarser mesh of k-points may change the gradient by up to a quarter, or by 0.04 × 10²¹ V/m² where it is small."]}, "run_times": {"this_property": ["r²SCAN single point with electric field gradients (11 atoms, 1,080 k-points): 44 s on 4 vCPUs (Intel Xeon).", "r²SCAN single point with electric field gradients on a coarser k-mesh as a check (11 atoms, 480 k-points): 45 s on 4 vCPUs (Intel Xeon).", "r²SCAN single point (11 atoms, 480 k-points): 31 s on 4 vCPUs (AMD EPYC).", "Together these used 8.0 vCPU-minutes."]}}